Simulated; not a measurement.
{"formula": "Y2O3", "space_group": "P-3m1", "property": "Bader charges", "method": {"name": "r²SCAN, with Bader's analysis of the density", "program": "our DFT code", "known_error": "In our tests on over 100 crystals, our DFT code's and VASP's mean charges of an element differed by 0.01 e in the median, and by about 0.3 e at most, in perchlorates, where our DFT code's match a calculation with all the electrons."}, "notes": ["Sites are numbered by element in the order of the structure's list, and are given only where an element's atoms differ by 0.05 e or more.", "A Bader charge is not an oxidation state: in a salt it's usually smaller, and in an alloy it also counts how the atoms share the space.", "Our own script averages the atoms' charges, and gives any maximum of the density on a bond between two like atoms of a non-metal or metalloid to those atoms.", "The remaining notes are on the crystal's structure and ground state.", "The gap in r²SCAN is typically 20 to 30% too narrow, by our tests."], "caution": "The crystal's structure or ground state is in some doubt; see the notes after the results.", "values": {"mean_charges_e": {"Y": 2.2, "O": -1.46}, "charges_of_unlike_sites_e": {"O1": -1.52, "O2": -1.44}, "mean_basin_volumes_Å3": {"Y": 12.5, "O": 14.2}}, "structure": {"cell": {"a": 3.655, "c": 5.847}, "sites": [["Y", "2d", "1/3", "2/3", 0.2492], ["O", "1a", 0, 0, 0], ["O", "2d", "1/3", "2/3", 0.6467]], "relaxed_in": "r²SCAN", "starting_structure": "a calculated one from the Open Quantum Materials Database"}, "ground_state": {"method": "r²SCAN", "program": "our DFT code", "energy_above_hull_meV_per_atom": 55, "magnetic_order": "none"}, "notes_on_the_results": {"notes": ["The remaining notes are on the crystal's structure and ground state.", "The crystal lies 55 meV per atom above another structure of this formula, a measured one (COD 1513300) in space group Ia-3."]}, "run_times": {"this_property": ["Our DFT code, r²SCAN single point with Bader charges (5 atoms, 700 k-points): 12 s on 4 vCPUs (Intel Xeon)."]}}